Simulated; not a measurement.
{"title": "Cl* + H* → HCl(g), at neighbouring atoms of two dimers in one row (Si–Cl and Si–H) on Si(001)-2×1, with one C atom as the first atom's partner in its dimer", "sort": "recombinative desorption", "process": "epitaxy on Si from the vapour, or its doping, pretreatment or contamination", "equation": "Cl* + H* → HCl(g)", "surface": "Si(001)-2×1, with one C atom as the first atom's partner in its dimer: rows of dimers, eight to a cell. It is clean but for the reacting site. The site is neighbouring atoms of two dimers in one row (Si and Si), of which the first bears Cl and the second H. In the equation, * marks a group on the surface.", "series": [{"series": "recombinative desorption, as a guest atom changes (reaction: Cl* + H* → HCl(g); crystal: Si; face: (001)-2×1; cover of the other sites: none; at neighbouring atoms of two dimers in one row (Si–Cl and Si–H))", "what_changes": "a guest atom", "here": "with one C atom as the first atom's partner in its dimer"}, {"series": "recombinative desorption, as the reaction changes (crystal: Si; face: (001)-2×1; cover of the other sites: none; site: neighbouring atoms of two dimers in one row; a guest atom: with one C atom as the first atom's partner in its dimer)", "what_changes": "the reaction", "here": "Cl* + H* → HCl(g), at neighbouring atoms of two dimers in one row (Si–Cl and Si–H)"}, {"series": "recombinative desorption, as the crystal changes (reaction: Cl* + H* → HCl(g); face: (001)-2×1; cover of the other sites: none; site: neighbouring atoms of two dimers in one row; a guest atom: with one C atom as the first atom's partner in its dimer)", "what_changes": "the crystal", "here": "Si, at neighbouring atoms of two dimers in one row (Si–Cl and Si–H)"}, {"series": "recombinative desorption, as the cover of the other sites changes (reaction: Cl* + H* → HCl(g); crystal: Si; face: (001)-2×1; a guest atom: with one C atom as the first atom's partner in its dimer; at neighbouring atoms of two dimers in one row (Si–Cl and Si–H))", "what_changes": "the cover of the other sites", "here": "none"}], "method": {"slab": "The slab has 7 atomic layers, and was built at the bulk's r²SCAN+rVV10 lattice constants. Its lowest two layers are held, as is the underside's ending of H. The top's reconstruction and cover were chosen, and weren't tested against others. For this record DFT relaxed all but the 64 held atoms of the slab's 146 (Si₁₁₁CH₃₃Cl), in a periodic cell of 15.37 by 15.37 Å at 90° (2.36 nm²) that is 25 Å high.", "dft": "Plane-wave PAW DFT in our DFT code, with a cutoff of 510 eV (around which the plane waves fade out), the single k-point (0.25, 0.25), Gaussian smearing of 0.02 eV and a dipole correction. Each gas is one molecule in a box, at the same cutoff. Structures were converged on r²SCAN+rVV10's own forces, to 0.03 eV/Å unless a doubt says otherwise, by our optimiser, in which a learned potential only chooses the next point. Each energy is then a single point with a search for lower electronic states, magnetic ones included. The values in HSE06-D3(BJ), rev-vdW-DF2 and RPBE are such single points on r²SCAN+rVV10's structures, and not those methods' own minima or saddles. RPBE has no dispersion term, so can put a state that dispersion binds, as it does a large adsorbed molecule, far too high. The values on a finer k-mesh are single points on the same structures. VASP 6.6.1 repeated r²SCAN+rVV10's single points, with its own PAW datasets and a cutoff of 600 eV.", "search": "Paths were searched with the potential PET-MAD (PET-MAD-S 1.6, learned from r²SCAN without spin), with D3(BJ) added. From 1 choice of reacting atoms it relaxed 95 poses with the bonds half made, tried to climb from 1 of them to saddles, and drove the bonds from 10 other starts, and found 10 paths, repeats included. 2 of the lowest paths were then tried in DFT. The record gives one that runs downhill from the gas if there is one, and otherwise the lowest, preferring those without side reactions. A lower path, or another reaction altogether, may exist.", "zero_point_terms": "They are harmonic, from the vibrations of 9 atoms at and around the reacting bonds, with all the others held. Each is for r²SCAN+rVV10's own states, and needn't suit a method whose value is between others."}, "known_errors": ["This sort of step missed our check against measurements. Against 6 measured barriers to the desorption of H₂ from Si, Ge and diamond, and of HCl and HBr from Ge, with zero-point terms added and the lowest of our mechanisms for each, r²SCAN+rVV10 was off by 0.33 eV on average (15% of their mean size), and too high in 4. On the same structures the error was 0.34 eV (15%) in HSE06-D3(BJ), 0.43 eV (19%) in rev-vdW-DF2, 0.49 eV (21%) in RPBE. Of 8 differences over 0.3 eV between those cases, r²SCAN+rVV10 had the right sign in 8, and was off by 0.63 eV (39%) on average. Most of the references rest on desorption peaks with an assumed prefactor, and are uncertain by about 15%. The largest misses, on diamond, are each for one mechanism. ", "In 94 random steps of this kind, a second search with two to four times the tries found a path more than 0.1 eV lower, or one with no barrier, in 6, where barriers averaged 1.0 eV. Six slower ones hadn't ended, and neither search can find a mechanism that wasn't among its routes.", "On our structures, mostly of non-metals, VASP's single points repeated 133 of r²SCAN+rVV10's barriers to 0.008 eV on average (1% of their mean size), and 159 reaction energies to 0.012 eV (1%). A finer k-mesh moved such values by under 0.01 eV on average (under 1%), and by 0.17 eV at most.", "Energies are electronic ones, extrapolated to no smearing, with no zero-point, thermal or entropy terms and no spin–orbit coupling. They hold for this slab and coverage, and the slab's size wasn't varied for this case."], "reacting_bonds": {"site_and_mechanism": "the two groups join and leave", "bonds_to_form": ["Cl146–H145"], "bonds_to_break": ["Si15–H145"], "bonds_free_to_break_or_stay": ["Si11–Cl146"]}, "outcome": "No saddle was found. The atoms were dragged into the product's bonding, and fell out of it when they were let go. So as far as it was followed, the step needs only the rise to the products apart. The rest of the way to the gas wasn't calculated.", "values": [{"quantity": "rise with no saddle", "definition": "The energy of the products apart less that of the path's start. r²SCAN+rVV10 found no saddle on the way. The other methods didn't test for one.", "eV": {"r²SCAN+rVV10": 2.59, "HSE06-D3(BJ)": 2.45, "rev-vdW-DF2": 2.28, "RPBE": 1.94, "r²SCAN+rVV10 on a finer k-mesh": 2.59, "r²SCAN+rVV10 in VASP": 2.6}, "agreement": "The slab's 3 methods with dispersion span 0.31 eV, or 12% of r²SCAN+rVV10's value.", "zero_point_term_to_add_eV": {"r²SCAN+rVV10": -0.07}}, {"quantity": "largest rise", "definition": "Each method's own largest rise from one state to a later one, between the reactants and the products, among the states that it calculated. In r²SCAN+rVV10 it's from the path's start to the products apart.", "eV": {"r²SCAN+rVV10": 2.59, "HSE06-D3(BJ)": 2.48, "rev-vdW-DF2": 2.32, "RPBE": 1.98, "r²SCAN+rVV10 on a finer k-mesh": 2.59, "r²SCAN+rVV10 in VASP": 2.6}, "agreement": "The slab's 3 methods with dispersion span 0.27 eV, or 10% of r²SCAN+rVV10's value.", "zero_point_term_to_add_eV": {"r²SCAN+rVV10": -0.07}}, {"quantity": "reaction energy", "definition": "The energy of the products apart less that of the surface before the step. It's negative where the step releases energy. The surface after is the lowest of 3 relaxed forms.", "eV": {"r²SCAN+rVV10": 2.57, "HSE06-D3(BJ)": 2.48, "rev-vdW-DF2": 2.32, "RPBE": 1.98, "r²SCAN+rVV10 on a finer k-mesh": 2.57, "r²SCAN+rVV10 in VASP": 2.58}, "agreement": "The slab's 3 methods with dispersion agree on the sign, and span 0.25 eV, or 10% of r²SCAN+rVV10's value. RPBE, without dispersion, has the same sign as r²SCAN+rVV10.", "zero_point_term_to_add_eV": {"r²SCAN+rVV10": -0.08}}], "notes": ["HSE06-D3(BJ)'s values are less sure, since the program warned of the surface before the step, the path's start and the surface after the step (dispersion reference change)."], "states": {"about": "All of these are r²SCAN+rVV10's, unless a key names another method. An atom's number is its place in the cell, and a bonded neighbour is any atom within about 1.3 times the sum of the covalent radii, which at a saddle can be a mere contact. Energies count from the surface before the step, with any arriving gas far away. Stiff vibrations are the harmonic ones above 1300 cm⁻¹, of the atoms around the reacting bonds alone. Bader's charges are left out where their basins were doubtful, and on a slab with covalent bonds between like atoms, where their signs can mislead. Löwdin's are on another scale, and are too positive by the electrons that their orbitals miss, as their mean shows. Atoms' moments are Hirshfeld's. A slab's gap and edges are those of the whole thin slab at its k-points, surface states and underside included, so they aren't the material's own. Those points omit Γ, so they can overstate even the slab's gap, and serve only to compare states. Where a molecule has no bound empty level, its LUMO is a state of its box. The dipole is the whole cell's, and is positive where its positive end is on top.", "in_order": [{"state": "the surface before the step", "is": "a minimum", "energy_eV": 0.0, "lengths_Å": {"Cl146–H145": 3.88, "Si15–H145": 1.49, "Si11–Cl146": 2.08}, "stiff_vibrations_per_cm": [2180], "bonded_neighbours_Å": {"Si11": "C12 1.88, Cl146 2.08, Si23 2.39, Si27 2.39", "Si15": "H145 1.49, Si27 2.34, Si31 2.36, Si16 2.39", "H145": "Si15 1.49", "Cl146": "Si11 2.08"}, "loewdin_charges_e": {"Si11": 0.66, "Si15": 0.18, "H145": -0.03, "Cl146": -0.25, "mean of all atoms": 0.04}, "gap_eV": {"r²SCAN+rVV10": 0.51, "HSE06-D3(BJ)": 0.86}, "band_edges_from_the_vacuum_eV": {"r²SCAN+rVV10": {"highest_filled": -5.29, "lowest_empty": -4.78}, "HSE06-D3(BJ)": {"highest_filled": -5.44, "lowest_empty": -4.58}}, "dipole_e_Å": -0.36}, {"state": "the path's start", "is": "a minimum", "energy_eV": -0.02, "lengths_Å": {"Cl146–H145": 3.88, "Si15–H145": 1.49, "Si11–Cl146": 2.08}, "stiff_vibrations_per_cm": [2177], "bonded_neighbours_Å": {"Si11": "C12 1.91, Cl146 2.08, Si27 2.38, Si23 2.38", "Si15": "H145 1.49, Si27 2.35, Si31 2.36, Si16 2.39", "H145": "Si15 1.49", "Cl146": "Si11 2.08"}, "loewdin_charges_e": {"Si11": 0.65, "Si15": 0.18, "H145": -0.03, "Cl146": -0.24, "mean of all atoms": 0.04}, "moments_muB": {"cell": 0.0, "Si16": -0.47, "C12": 0.34}, "gap_eV": {"r²SCAN+rVV10": 0.45, "HSE06-D3(BJ)": 0.76}, "dipole_e_Å": -0.35}, {"state": "the path's end", "is": "no minimum, but the point to which the atoms were dragged", "energy_eV": 2.41, "lengths_Å": {"Cl146–H145": 1.28, "Si15–H145": 3.34, "Si11–Cl146": 4.13}}, {"state": "the surface after the step", "is": "a minimum", "bonded_neighbours_Å": {"Si11": "C12 1.80, Si27 2.36, Si23 2.36", "Si15": "Si16 2.33, Si27 2.37, Si31 2.39"}, "loewdin_charges_e": {"Si11": 0.49, "Si15": -0.13, "mean of all atoms": 0.04}, "gap_eV": {"r²SCAN+rVV10": 0.55, "HSE06-D3(BJ)": 0.94}, "band_edges_from_the_vacuum_eV": {"r²SCAN+rVV10": {"highest_filled": -5.27, "lowest_empty": -4.72}, "HSE06-D3(BJ)": {"highest_filled": -5.44, "lowest_empty": -4.5}}, "dipole_e_Å": -0.26}, {"state": "the leaving gas", "is": "a molecule of HCl", "lengths_Å": {"Cl146–H145": 1.28}, "stiff_vibrations_per_cm": [2975], "bonded_neighbours_Å": {"H145": "Cl146 1.28", "Cl146": "H145 1.28"}, "loewdin_charges_e": {"H145": 0.28, "Cl146": -0.19, "mean of all atoms": 0.05}, "homo_lumo_gap_eV": {"r²SCAN+rVV10": 7.77, "HSE06-D3(BJ)": 8.29}}]}, "structures": {"about": "Positions in Å of the reacting groups and the atoms that hold them, with the vacuum along +z. The slab is periodic in its plane, so two bonded atoms may be printed a cell apart. The minima and saddles are r²SCAN+rVV10's.", "the path's start": "Si11 8.85 7.68 14.77; C12 10.70 7.71 14.33; Si15 8.42 11.49 14.99; Si16 10.80 11.39 14.86; Si23 7.87 5.73 13.81; Si27 7.82 9.59 13.77; Si31 7.78 13.40 13.77; H145 7.91 11.50 16.39; Cl146 8.65 7.72 16.83", "the surface after the step": "Si11 8.86 7.69 14.42; C12 10.66 7.69 14.33; Si15 8.31 11.53 15.28; Si16 10.53 11.42 14.59; Si23 7.86 5.64 13.80; Si27 7.86 9.73 13.80; Si31 7.80 13.34 13.81"}, "run_times": ["relaxations with the learned potential PET-MAD and D3(BJ) (146 atoms): 59 s on 8 vCPUs (AMD EPYC).", "r²SCAN+rVV10 relaxation in our DFT code, with the learned potential PET-MAD choosing the steps, 8 runs (144 to 148 atoms): 54 to 601 s each on 16 vCPUs (AMD EPYC, Intel Xeon).", "r²SCAN+rVV10 single point in our DFT code, with a search for lower electronic states, 10 runs (144 to 146 atoms): 170 to 559 s each on 16 vCPUs (AMD EPYC, Intel Xeon).", "search for the step's paths with the learned potential PET-MAD and D3(BJ) (146 atoms): 1,283 s on 16 vCPUs (AMD EPYC).", "r²SCAN+rVV10 search for saddles and their ends in our DFT code, with the learned potential PET-MAD choosing the steps (146 atoms): 9,550 s on 16 vCPUs (AMD EPYC).", "r²SCAN+rVV10 relaxation of a molecule in our DFT code, with the learned potential PET-MAD choosing the steps (2 atoms): 21 s on 8 vCPUs (AMD EPYC).", "r²SCAN+rVV10 single point of a molecule in our DFT code, with a search for lower electronic states, 2 runs (2 atoms): 18 to 21 s each on 8 vCPUs (AMD EPYC).", "rev-vdW-DF2 single point of a molecule in our DFT code, with a search for lower electronic states (2 atoms): 17 s on 8 vCPUs (AMD EPYC).", "RPBE single point of a molecule in our DFT code, with a search for lower electronic states (2 atoms): 10 s on 8 vCPUs (AMD EPYC).", "HSE06-D3(BJ) single point of a molecule in our DFT code, with a search for lower electronic states (2 atoms): 18 s on 8 vCPUs (AMD EPYC).", "rev-vdW-DF2 single point in our DFT code, with a search for lower electronic states (146 atoms): 104 s on 16 vCPUs (AMD EPYC).", "RPBE single point in our DFT code, with a search for lower electronic states (146 atoms): 158 s on 16 vCPUs (Intel Xeon).", "HSE06-D3(BJ) single point in our DFT code, with a search for lower electronic states (146 atoms): 31 s on one H200.", "r²SCAN+rVV10 single point in our DFT code, with a search for lower electronic states (146 atoms): 1,041 s on 32 vCPUs (AMD EPYC).", "rev-vdW-DF2 single points on 2 structures in our DFT code, with a search for lower electronic states (146 atoms): 480 s on 16 vCPUs (AMD EPYC).", "RPBE single points on 2 structures in our DFT code, with a search for lower electronic states (146 atoms): 208 s on 16 vCPUs (AMD EPYC).", "HSE06-D3(BJ) single points on 2 structures in our DFT code, with a search for lower electronic states (146 atoms): 42 s on one H200.", "r²SCAN+rVV10 single points on 2 structures in our DFT code, with a search for lower electronic states (146 atoms): 777 s on 32 vCPUs (AMD EPYC).", "r²SCAN+rVV10 force constants by finite differences in our DFT code, 3 runs (144 to 146 atoms): 580 to 2,354 s each on 16 vCPUs (AMD EPYC).", "r²SCAN+rVV10 force constants by finite differences in our DFT code (2 atoms): 32 s on 8 vCPUs (AMD EPYC)."]}